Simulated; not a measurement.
{"formula": "Eu2(C2O4)(HPO3)2·4H2O", "space_group": "P-1", "property": "orbital make-up of the electronic states", "method": {"name": "r²SCAN, with Löwdin's projections of the states", "program": "our DFT code", "known_error": "In our tests on 61 crystals, our DFT code and VASP agreed within 0.05 eV on a centre and 1 point on a share nine times in ten, but another choice of orbitals often changes a share by 10 to 60% of itself, and typically moves a centre by 0.1 eV, or by 0.3 for an early metal's d and 0.7 for a metal's p."}, "notes": ["Our DFT code projects the states on free atoms' orbitals, made orthogonal by Löwdin's method, and our own script averages over energy, so counts and shares are approximate.", "A shell's centre is the mean energy of the middle 80% of its filled states, over all its element's atoms, and its marks are the means around their 10% and 90% points. Its count includes its share of the bonds, so a formally empty shell has one too.", "Energies are from the valence-band top, and states are counted down to −12 eV. A shell may have gaps between its marks, so its centre is a mean and needn't be a level. Weight in a distant band can pull a mark far out, and the centre too.", "The shares of the highest filled and the lowest empty state are means over any states that are degenerate with them. Those within 0.3 eV can differ, since a flatter band nearby can outweigh that state.", "The rest of the states lies in shells that aren't named, such as most elements' outer s, or in no orbital, as between the atoms. Most metals' empty p shells aren't projected on, so their neighbours' counts and shares take in part of that weight.", "The d shell of Eu is wide enough to take in part of the neighbours' states, so its weight in the filled states can be too high.", "These states are calculated without spin–orbit coupling, which would split Eu 4f.", "The remaining notes are on the crystal's structure and ground state.", "r²SCAN puts Eu's filled 4f levels too high, which narrows the gap of a compound of divalent Eu or closes it, and its volume can be 5% too small. It also binds trivalent Eu too weakly, by about 0.6 eV for each Eu atom beyond its usual error, in our test against measurement.", "Beside the open 4f shell of trivalent Ce, Eu or Yb, the gap in r²SCAN usually opens at the 4f levels, and was 4 to 8 times too narrow in our tests on five oxides.", "r²SCAN can choose the wrong magnetic order, or give one to a crystal that really has none."], "caution": "Some of these results are doubtful; see the notes after them.", "structure": {"cell": {"a": 6.562, "b": 6.962, "c": 7.596, "alpha": 110.26, "beta": 94.99, "gamma": 90.3}, "sites": [["Eu", "2i", 0.129, 0.2217, 0.4356], ["H", "2i", 0.1775, 0.5174, 0.8258], ["H", "2i", 0.2855, 0.3292, 0.8654], ["H", "2i", 0.3849, 0.7084, 0.2947], ["H", "2i", 0.5552, 0.1604, 0.9413], ["H", "2i", 0.5356, 0.7606, 0.8668], ["C", "2i", 0.0712, 0.9127, -0.0005], ["P", "2i", 0.328, 0.742, 0.4755], ["O", "2i", 0.0686, 0.7642, 0.8472], ["O", "2i", 0.1791, 0.932, 0.149], ["O", "2i", 0.1787, 0.5673, 0.4641], ["O", "2i", 0.1999, 0.936, 0.5339], ["O", "2i", 0.2053, 0.3722, 0.7708], ["O", "2i", 0.4349, 0.2215, 1.0008], ["O", "2i", 0.4775, 0.2385, 0.3951]], "relaxed_in": "r²SCAN", "starting_structure": "a measured one from the Crystallography Open Database"}, "values": {"filled_shells": {"Eu 5d": {"electrons_per_atom": 1.1, "centre_eV": -3.49, "lower_mark_eV": -6.8, "upper_mark_eV": -1.2}, "Eu 4f": {"electrons_per_atom": 6.1, "centre_eV": -0.88, "lower_mark_eV": -1.7, "upper_mark_eV": -0.2}, "H 1s": {"electrons_per_atom": 0.5, "centre_eV": -5.48, "lower_mark_eV": -7.8, "upper_mark_eV": -1.1}, "C 2p": {"electrons_per_atom": 1.9, "centre_eV": -6.2, "lower_mark_eV": -10.5, "upper_mark_eV": -2.5}, "P 3p": {"electrons_per_atom": 1.4, "centre_eV": -5.06, "lower_mark_eV": -7.1, "upper_mark_eV": -3.2}, "O 2p": {"electrons_per_atom": 4.9, "centre_eV": -2.87, "lower_mark_eV": -6.7, "upper_mark_eV": -0.7}}, "shares_within_0.3_eV_of_the_valence_band_top_percent": {"O 2p": 52, "Eu 4f": 38, "C 2p": 4, "H 1s": 1, "Eu 5d": 1, "the rest": 4}, "shares_within_0.3_eV_of_the_conduction_band_bottom_percent": {"Eu 4f": 88, "O 2p": 10, "Eu 5d": 1, "the rest": 1}, "shares_of_the_highest_filled_state_percent": {"O 2p": 49, "Eu 4f": 47, "Eu 5d": 2, "C 2p": 1, "the rest": 2}, "shares_of_the_lowest_empty_state_percent": {"Eu 4f": 93, "O 2p": 4, "the rest": 1}, "other_spins_edge_below_the_valence_band_top_eV": 0.14, "other_spins_edge_above_the_conduction_band_bottom_eV": 3.6, "top_and_bottom_have_opposite_spins": false}, "ground_state": {"method": "r²SCAN", "program": "our DFT code", "energy_above_hull_meV_per_atom": 108, "magnetic_order": "ferromagnetic", "kind_of_order_is_decided_in_this_method": false}, "notes_on_the_results": {"notes": ["What a shell has below the lowest energy that is counted, as in the 2s bands of N, O and F, is left out, so its count can be short. That limit may run through a band here, so the marks and centres of C 2p may depend on it.", "The remaining notes are on the crystal's structure and ground state.", "Its Eu has a moment of about 6 μB, which marks it as trivalent, or nearly so. The real trivalent ion has no moment in its ground state, since its orbital moment, which is left out here, cancels its spin. r²SCAN also puts its one empty majority-spin 4f level at or just above the Fermi level, which closes any real gap or makes it far too narrow.", "The magnetic order is undecided, since the lowest states are too close to rank with confidence.", "The gap depends on the order: in r²SCAN and on the same k-points, another state, with opposed spins and no net moment, has a gap that is 0.07 eV wider."]}, "run_times": {"this_property": ["Our DFT code, r²SCAN single point with density of states (30 atoms, 100 k-points, 648-point k-mesh for the density of states, spin-polarised): 3.0 min on 16 vCPUs (AMD EPYC)."]}}